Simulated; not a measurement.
{"formula": "K3Cr2P3S12", "space_group": "P2_1/c", "property": "relaxed structure and ground state", "method": {"name": "HSEsol", "program": "dft", "in_general": "The crystal is relaxed with density functional theory in a plane-wave PAW code, using HSEsol, a hybrid of PBEsol with a quarter of exact exchange at short range, with spin. DFT starts from a learned potential's guess (PET-MAD or PET-OMat) where that lies near the starting structure, and from the starting structure too where the guess goes far. A few collinear magnetic orders are tried wherever a moment survives, and the relaxation keeps the starting symmetry unless such an order lowers it. All this is at 0 K, for perfectly ordered crystals, without zero-point energy, spin–orbit coupling, a Hubbard U or long-range dispersion forces. Here r²SCAN relaxes each crystal first and searches its magnetic orders. HSEsol then relaxes it again on a coarser k-mesh, and its energy is corrected to the usual mesh by the change that r²SCAN shows between the two. In HSE06, where we tested it, that leaves an error of about 2 meV per atom in an insulator, and up to 20 in a metal. Where both functionals give a crystal no moments and a gap of over 0.15 eV, and r²SCAN shows that the coarser mesh displaces its structure, that is corrected in the same way.", "caveats": ["HSEsol keeps HSE06's screening length, which HSE06's authors chose partly by its agreement with 13 solids' measured band gaps, and this crystal may have been among them."]}, "caution": "Some of these results are doubtful; see the notes after them.", "values": {"volume_Å3_per_atom": 26.71, "density_g_per_cm3": 2.17, "formation_energy_eV_per_atom": -0.882, "band_gap_eV": 3.12, "magnetic_order": "antiferromagnetic", "net_spin_moment_μB_per_formula_unit": 0.0, "largest_atomic_spin_moment_μB": 2.78}, "structure": {"cell": {"a": 9.797, "b": 12.374, "c": 19.265, "beta": 113.8}, "sites": [["K", "4e", 0.208, 0.1199, 0.2084], ["K", "4e", 0.272, 0.0628, 0.5427], ["K", "4e", 0.3023, 0.0844, 0.8704], ["Cr", "4e", 0.2364, 0.7364, 0.795], ["Cr", "4e", 0.2254, 0.7229, 0.607], ["P", "4e", 0.0246, 0.1768, 0.3502], ["P", "4e", 0.2403, 0.7375, 0.4525], ["P", "4e", 0.483, 0.6375, 0.7527], ["S", "4e", 0.0649, 0.6663, 0.6714], ["S", "4e", 0.059, 0.6261, 0.0745], ["S", "4e", 0.0825, 0.6079, 0.2537], ["S", "4e", 0.1129, 0.6621, 0.868], ["S", "4e", 0.1155, 0.635, 0.4855], ["S", "4e", 0.2436, 0.17, 0.3874], ["S", "4e", 0.2972, 0.1333, 0.7057], ["S", "4e", 0.3757, 0.6667, 0.4084], ["S", "4e", 0.3818, 0.5671, 0.6482], ["S", "4e", 0.3691, 0.6878, 0.0514], ["S", "4e", 0.3917, 0.7068, 0.2304], ["S", "4e", 0.3929, 0.5791, 0.8238]], "relaxed_in": "HSEsol", "starting_structure": "a measured one from the Crystallography Open Database", "before_relaxation": {"space_group": "P2_1/c", "cell": {"a": 9.733, "b": 12.061, "c": 19.311, "beta": 112.65}, "sites": [["K", "4e", 0.2, 0.1284, 0.203], ["K", "4e", 0.279, 0.0841, 0.551], ["K", "4e", 0.29, 0.1001, 0.886], ["Cr", "4e", 0.218, 0.7272, 0.781], ["Cr", "4e", 0.2227, 0.7207, 0.6046], ["P", "4e", 0.027, 0.1618, 0.354], ["P", "4e", 0.244, 0.7408, 0.462], ["P", "4e", 0.487, 0.6349, 0.746], ["S", "4e", 0.064, 0.6675, 0.665], ["S", "4e", 0.071, 0.628, 0.067], ["S", "4e", 0.091, 0.607, 0.253], ["S", "4e", 0.103, 0.668, 0.876], ["S", "4e", 0.115, 0.609, 0.474], ["S", "4e", 0.247, 0.1703, 0.387], ["S", "4e", 0.286, 0.123, 0.722], ["S", "4e", 0.358, 0.684, 0.399], ["S", "4e", 0.381, 0.56, 0.64], ["S", "4e", 0.383, 0.679, 0.062], ["S", "4e", 0.395, 0.703, 0.233], ["S", "4e", 0.411, 0.582, 0.832]]}}, "measured": ["Measured at an unlisted temperature: a = 9.733 Å, b = 12.061 Å, c = 19.311 Å and β = 112.65° (Coste et al., Journal of Solid State Chemistry 162, 195, 2001; COD 1525826). The relaxed volume is 2.1% larger. In the measured cell, the relaxed fractional coordinates put the farthest atom 0.41 Å from its measured place. One Cr atom's nearest P in the measured crystal lies at 2.85 Å, and in the relaxed one those two lie 3.04 Å apart. One P atom's 4 nearest S in the measured crystal lie at a mean of 2.11 Å, and in the relaxed one the same atoms lie at a mean of 2.04 Å. Either the calculation or the measurement may be at fault, since published coordinates are often much less sure than the cell."], "notes_on_the_results": {"notes": ["Relaxed K₃Cr₂P₃S₁₂: space group P2_1/c, 80 atoms in the primitive cell, 26.71 Å³ per atom, 2.17 g/cm³", "Neighbours: K1 has 9 S at 3.18 to 3.95 Å. K2 has 6 S at 3.17 to 3.35 Å. K3 has 6 S at 3.13 to 3.50 Å [1 more S at 4.08 Å]. Cr1 and Cr2 have 6 S at 2.36 to 2.46 Å [CrS₆ octahedron, angles 81 to 104°]. P1, P2 and P3 have 4 S at 1.97 to 2.10 Å. S1 has 1 P at 2.10 Å, 2 Cr at 2.45 and 2.46 Å and 2 K at 3.50 and 3.77 Å. S2, S3, S9 and S12 have 1 P at 2.03 to 2.05 Å, 1 Cr at 2.38 to 2.40 Å (P–S–Cr 88 to 90°) and 2 K at 3.21 to 3.38 Å. S4 and S5 have 1 P at 2.03 Å, 1 Cr at 2.38 to 2.41 Å (P–S–Cr 86 to 87°) and 1 K at 3.80 to 3.95 Å. S6 and S7 have 1 P at 1.97 Å and 3 K at 3.13 to 3.38 Å. S8 and S10 have 1 P at 2.03 to 2.04 Å, 1 Cr at 2.36 to 2.38 Å (P–S–Cr 86 to 87°) and 1 K at 3.21 to 3.23 Å. S11 has 1 P at 2.09 Å, 2 Cr at 2.43 and 2.44 Å and 1 K at 3.77 Å. The shortest Cr–Cr distance is 3.58 Å and K–P 3.79 Å.", "DFT ends in this structure both from the starting structure and from a learned potential's guess. Those two relaxations were in r²SCAN, from whose result HSEsol went on.", "Formation energy: −0.882 eV per atom, from bcc K (space group Im-3m), antiferromagnetic bcc Cr (space group Im-3m), black P (space group Cmce; measured enthalpies usually start from red P or else from white P, which lies higher) and orthorhombic S₈ (space group Fddd).", "Magnetism: antiferromagnetic, with no net moment. Spins are parallel out to 3.58 Å, and opposed in all of the Cr1–Cr2 pairs at 6.08 Å and in all of the Cr2–Cr2 pairs at 7.23 Å. The moments within atomic spheres, whose radii are about 0.4 of each atom's shortest bond and so grow with it, are Cr1 ±2.78, Cr2 ±2.77, S1 ±0.05, S11 ±0.05 μB. r²SCAN searched the magnetic orders from 34 collinear starts, and its best with opposed spins was then relaxed in HSEsol, as were parallel spins. In HSEsol it lies 2.1 meV per Cr below them. In r²SCAN itself, the best order with opposed spins lies 2.9 meV per Cr below parallel spins.", "r²SCAN had relaxed the crystal to 27.28 Å³ per atom.", "Band gap (HSEsol): 3.12 eV on the run's own k-mesh. The search for edges between its points didn't find this state of the orbitals again, so the gap may be smaller."], "on_the_method": {"caveats": ["The search for edges between its points didn't find this state of the orbitals again, so the gap may be smaller."]}}, "run_times": {"this_calculation": ["The learned potential PET-OMat, first guess at the structure, which DFT may not use (80 atoms): 22 s on 4 vCPUs (AMD EPYC).", "r²SCAN single point, 43 runs (80 atoms): from 15 s (4 k-points, light settings) to 2.4 min (24 k-points, spin-polarised) on 16 vCPUs, summing to 31 min.", "r²SCAN relaxation, 2 runs (80 atoms, spin-polarised): 2.2 min (4 k-points, 6 steps) and 2.8 min (6 k-points, 7 steps) on 16 vCPUs (Intel Xeon).", "HSEsol single point, 5 runs (80 atoms, spin-polarised): from 12 min (2 k-points) to 36 min (4 k-points) on 32 vCPUs (AMD EPYC), summing to 92 min.", "PBEsol+U single point, 3 runs (80 atoms, 2 k-points, spin-polarised): 13 to 22 s each on 16 vCPUs, summing to 55 s.", "HSEsol relaxation, 2 runs (80 atoms, 2 k-points, spin-polarised, 7 steps): 84 to 88 min each on 32 vCPUs (AMD EPYC).", "r²SCAN single point with band energies, 2 runs (80 atoms, 24 k-points, spin-polarised): 4.7 min (bands at 28 k-points) and 5.7 min (bands at 36 k-points) on 16 vCPUs (AMD EPYC).", "HSEsol single point with band energies, unfinished, 2 runs (80 atoms, 4 k-points, bands at 1 k-point, spin-polarised): 10 h each on 32 vCPUs (AMD EPYC).", "Together these used 794 vCPU-hours."]}}